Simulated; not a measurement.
{"formula": "PtN2", "space_group": "Pa-3", "property": "band gap under pressure", "method": {"name": "r²SCAN, from cells of slightly less and more volume with the shape and atoms relaxed, at 0 K", "program": "dft", "known_error": "In our tests of r²SCAN on nine mostly stiff crystals without moments, the gap's dE/d ln V was on average 1.0 eV from the measured one and its dE/dP 7 meV per GPa, though a soft crystal's error per GPa can be many times that."}, "notes": ["The slopes leave out spin–orbit coupling, which can change them.", "The remaining notes are on the crystal's structure and ground state.", "The gap in r²SCAN is typically 20 to 30% too narrow, by our tests."], "caution": "The crystal's structure or ground state is in some doubt; see the notes after the results.", "structure": {"cell": {"a": 4.82}, "sites": [["Pt", "4a", 0, 0, 0], ["N", "8c", 0.4151, 0.4151, 0.4151]], "relaxed_in": "r²SCAN", "starting_structure": "a calculated one from the Open Quantum Materials Database"}, "values": {"gap_slope_with_pressure_meV_per_GPa": 25.2, "gap_slope_with_log_volume_eV": -8.09, "least_direct_gap_slope_with_log_volume_eV": -7.65, "hydrostatic_bulk_modulus_GPa": 321}, "measured": ["Measured: bulk modulus 354 GPa (X-ray equation of state).", "Measured: bulk modulus 372 GPa (X-ray equation of state)."], "ground_state": {"method": "r²SCAN", "program": "dft", "energy_above_hull_meV_per_atom": 359, "band_gap_eV": 1.66, "band_gap_with_spin_orbit_eV": 1.64, "magnetic_order": "none"}, "notes_on_the_results": {"notes": ["With 2% less and more volume (steps of 0.02 in ln V), and the shape and atoms relaxed, the pressure changes by +6.78 and −6.06 GPa, which is a bulk modulus of 321 GPa.", "The r²SCAN gap changes by +160 meV when squeezed and by −163 meV when stretched, so dE/d ln V is −8.09 eV and dE/dP is 25.2 meV per GPa.", "The least direct gap changes by +150 meV when squeezed and by −156 meV when stretched, so its dE/d ln V is −7.65 eV and its dE/dP is 23.8 meV per GPa.", "The remaining notes are on the crystal's structure and ground state.", "Learned potentials relaxed some other structures of this formula and put them higher, and DFT didn't calculate them, so one may still be lower."]}, "run_times": {"this_property": ["r²SCAN relaxation in a fixed cell, 3 runs (12 atoms, 432 k-points): from 5 s (1 step) to 7 s (3 steps) on 16 vCPUs (AMD EPYC), summing to 19 s.", "r²SCAN single point with band energies, 3 runs (12 atoms, 5×5×5 k-mesh, bands at 34 k-points): 5 to 7 s each on 4 vCPUs (AMD EPYC), summing to 18 s.", "Together these used 6.3 vCPU-minutes."]}}